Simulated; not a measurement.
{"formula": "TlBa5I4", "space_group": "I4/m", "property": "plasma frequency and Fermi velocity", "method": {"name": "r²SCAN+rVV10", "program": "The DFT code and BoltzTraP2 26.3.1", "known_error": "In our tests on 28 metals, its plasma frequencies missed the measured ones by 13% in the median and were mostly too high, most of all in the magnets Fe and FeSn, at 1.7 and 2.6 times the measured."}, "notes": ["BoltzTraP2 interpolated the bands from 181 irreducible k-points. The sums over the Fermi surface are at 300 K, without spin–orbit coupling. The plasma frequency is Drude's, unscreened. All electrons are taken to have one mean free path λ, which isn't calculated. Correlations that make electrons heavier are left out."], "values": {"plasma_frequency_eV": 1.8, "rms_fermi_velocity_1e5_m_per_s": 4.07, "resistivity_times_mean_free_path_1e-16_ohm_m2": 63.0, "lowest_plasma_frequency_eV": 1.63, "highest_plasma_frequency_eV": 2.1, "resistivity_times_mean_free_path_along_best_axis_1e-16_ohm_m2": 48.6, "resistivity_times_mean_free_path_along_worst_axis_1e-16_ohm_m2": 74.0}, "structure": {"cell": {"a": 11.158, "c": 6.999}, "sites": [["Tl", "2a", 0, 0, 0], ["Ba", "2b", 0, 0, 0.5], ["Ba", "8h", 0.0997, 0.2846, 0], ["I", "8h", 0.1921, 0.593, 0]], "relaxed_in": "r²SCAN+rVV10", "starting_structure": "a calculated one from the Alexandria database"}, "ground_state": {"method": "r²SCAN+rVV10", "program": "dft", "energy_above_hull_meV_per_atom": 0, "magnetic_order": "none"}, "notes_on_the_results": {"notes": ["The plasma frequency is 1.63 eV in the ab plane and 2.10 along c, with a root mean square of 1.80. On their own k-mesh, these sums have 0.33 states per eV and atom at the Fermi level.", "The resistivity times λ is 74.0 × 10⁻¹⁶ Ω m² in the ab plane and 48.6 along c, with a harmonic mean of 63.0."]}, "run_times": {"this_property": ["r²SCAN+rVV10 single point with band energies, 5 runs (10 atoms, 108 k-points): from 11 s (bands at 75 k-points) to 59 s (bands at 320 k-points) on 16 vCPUs (Intel Xeon), summing to 2.4 min.", "BoltzTraP2, band interpolation and Boltzmann transport, 3 runs (10 atoms, 6 bands): from 3 s (31 irreducible k-points) to 4 s (181 irreducible k-points) on 4 vCPUs (AMD EPYC), summing to 10 s.", "Together these used 39 vCPU-minutes."]}}